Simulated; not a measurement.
{"title": "On fluorinated β-Ga₂O₃(010), with 11.6 F per nm², Sn(acac)₂ hands one acac to one Ga atom, and leaves with one of the surface's halogen atoms", "sort": "barrier of a ligand exchange", "process": "A model of a step in thermal atomic layer etching. Materials and reagents are varied systematically, so this pair needn't be a known or workable etch.", "equation": "F* + Sn(acac)₂ → acac* + SnF(acac)", "notation": "A star marks what is bound to the surface. Each gas is the one written molecule, though some would condense or form dimers, as those of Al and Ga do strongly. acac is acetylacetonate.", "surface": "fluorinated β-Ga₂O₃(010), with 11.6 F per nm². The reacting atom is one of the top Ga atoms, chosen for its bonds to F. It starts with 3 F and 2 O as neighbours, of which no F is terminal. Only paths that hand the ligand to that atom were searched.", "series": [{"series": "On fluorides and fluorinated surfaces, Sn(acac)₂ hands one acac to a metal atom, and leaves with one of the surface's halogen atoms", "what_changes": "the surface", "here": "fluorinated β-Ga₂O₃(010), with 11.6 F per nm²"}, {"series": "On fluorinated β-Ga₂O₃(010), with 11.6 F per nm², a reagent hands one acac to one Ga atom, and leaves with one of the surface's halogen atoms", "what_changes": "the reagent", "here": "Sn(acac)₂"}], "method": {"slab": "The slab was cut from the bulk crystal, with 6 planes, of which the lowest 2 are held. Some of the top layer's O were each exchanged for two F, at places that were sought with the learned potential PET-MAD and ranked in r²SCAN+rVV10. Its back has the same ending, which is held too. For this record DFT relaxed all but the 48 held atoms of the slab's 136 (Ga₄₈O₅₆F₃₂), in a periodic cell of 11.59 by 12.21 Å at 104° (1.37 nm²) that is 30 Å high.", "dft": "Plane-wave PAW DFT, with a cutoff of 570 eV (around which the plane waves fade out), the Γ point alone, Gaussian smearing of 0.02 eV and a dipole correction. Each gas is one molecule in a box, at the same cutoff. Structures were converged on r²SCAN+rVV10's own forces, to 0.03 eV/Å unless a doubt says otherwise, by our optimiser, in which a learned potential only chooses the next point. Each energy is then a single point with a search for lower electronic states, magnetic ones included. The values in HSE06-D3(BJ), rev-vdW-DF2, RPBE and ωB97M-V are such single points on r²SCAN+rVV10's structures, and not those methods' own minima or saddles. RPBE has no dispersion term, so can put a state that dispersion binds, as it does a large adsorbed molecule, far too high.", "search": "Paths were searched with the potential PET-MAD (PET-MAD-S 1.6, learned from r²SCAN without spin), with D3(BJ) added. From 64 choices of reacting atoms it relaxed 335 poses with the bonds half made, tried to climb from 65 of them to saddles, and drove the bonds from 30 other starts, and found 25 paths, repeats included. The choices were of these sorts: Sn goes to a terminal F that isn't bonded to that Ga atom; Sn goes to a bridging F of the same Ga atom; Sn goes to a bridging F that isn't bonded to that Ga atom. One of the lowest paths was then tried in the DFT run that was kept. A path, or another reaction altogether, may exist. Where a path's products lie above its saddle, it was ranked mostly by their energy in the potential.", "warnings": "The optimiser's points go through the program's interface for dynamics, which can warn of a trajectory's energy whenever the search jumps to an unrelated structure. A real change of electronic state at a given structure shows against its single point, and is then listed as a doubt."}, "known_errors": ["This sort missed our check against the temperatures at which chlorosilanes begin to exchange Cl for F on fluoride powders, which tests only an order. Over 14 cases, the path's highest point over the free reagent in r²SCAN+rVV10 put 16 of 22 like pairs (73%) in the measured order, where the mark was 75% and chance gives 50%. No other reagent or sort of surface was tested. Si(CH₃)₄, which doesn't react, lay above SiCl₄ on 5 of the 5 fluorides that have both values, where the mark was 5 of 6. No single step's measured barrier was found.", "A search with twice the effort and another seed led DFT to a highest saddle or a product over 0.1 eV lower in 8 of 28 repeated cases (by up to 1.19 eV), and to another sort of outcome in 3. On bare oxides alone, it found a lower one in 4 of 7. A finer k-mesh changed 14 cases' energies by 0.003 eV on average (0.4% of their mean size), and by at most 0.01.", "Molecules and crystals passed our check of the changes between like cases, against measured or tabulated enthalpies, which include the vibrations that these energies lack. r²SCAN+rVV10's mean errors, with their shares of the enthalpies' mean size, were 0.17 eV (5%) for 19 sublimations of halides, 0.10 eV (9%) for 13 gaseous dimers and adducts, 0.31 eV (33%) for 9 gas reactions that each exchange two to four F for Cl (half of it from InF₃ alone) and 0.33 eV (35%) for 4 reactions that form gaseous acetylacetonates. In the first two groups its values mostly lie above the enthalpies. On r²SCAN+rVV10's structures the four shares were 4, 8, 50 and 52% in HSE06-D3(BJ); 11, 10, 39 and 46% in rev-vdW-DF2; 43, 42, 41 and 53% in RPBE; 4, 5, 35 and 24% in ωB97M-V.", "Energies are electronic ones, extrapolated to no smearing, with no zero-point, thermal or entropy terms and no spin–orbit coupling. They hold for this slab and coverage, and the slab's size wasn't varied for this case.", "No deeper bound state was searched for in this case."], "doubts": ["Some of these results are doubtful; see the notes after them."], "reacting_bonds": {"where_the_product's_search_began": "Sn goes to a terminal F that isn't bonded to that Ga atom", "bonds_to_form": ["O152–Ga125", "Sn137–F134"], "bonds_to_break": ["Sn137–O152", "Sn137–O158"], "bonds_free_to_break_or_stay": ["F134–Ga118"]}, "outcome": "No path for this step was found, so the barrier is unknown. The search ended thus: “The search hadn't ended after 540 DFT calculations.” The product is the lowest that a separate search with the potential found, relaxed by DFT.", "values": [{"quantity": "barrier", "definition": "No path was found.", "eV": null}, {"quantity": "reaction energy", "definition": "The energy of the products apart less that of the reactants apart. It's negative where the step releases energy.", "eV": {"HSE06-D3(BJ)": -1.14, "rev-vdW-DF2": -0.93, "RPBE": -0.33, "ωB97M-V": -1.12}}, {"quantity": "reaction energy once the surface has settled", "definition": "The same equation's energy, with the surface after in the lowest form that a separate search found for the ligand on that atom. It was relaxed by DFT, at a cutoff of 570 eV throughout, and no path to it was calculated. This record's doubts don't cover that form.", "eV": {"r²SCAN+rVV10": -1.29, "RPBE": -0.67, "HSE06-D3(BJ)": -1.31, "ωB97M-V": -1.27}}], "states": {"about": "All of these are r²SCAN+rVV10's, unless a key names another method. An atom's number is its place in the cell, and a bonded neighbour is any atom within about 1.3 times the sum of the covalent radii, which at a saddle can be a mere contact. Stiff vibrations are the harmonic ones above 1300 cm⁻¹, of the atoms around the reacting bonds alone. A slab's gap and edges are those of the whole thin slab at its k-points, surface states and underside included, so they aren't the material's own. Where a molecule has no bound empty level, its LUMO is a state of its box. The dipole is the whole cell's, and is positive where its positive end is on top.", "in_order": [{"state": "the surface before the step", "is": "a minimum", "lengths_Å": {"F134–Ga118": 1.74}, "bonded_neighbours_Å": {"Ga118": "F134 1.74, F122 1.99, O90 1.87, O116 1.87, O106 2.04", "Ga125": "O102 1.85, O116 1.87, F109 1.93, F131 1.94, F129 1.98", "F134": "Ga118 1.74"}, "bader_charges_e": {"Ga118": 2.07, "Ga125": 2.11, "F134": -0.72}, "gap_eV": {"r²SCAN+rVV10": 3.34, "HSE06-D3(BJ)": 4.58}, "band_edges_from_the_vacuum_eV": {"r²SCAN+rVV10": {"highest_filled": -8.92, "lowest_empty": -5.59}, "HSE06-D3(BJ)": {"highest_filled": -9.83, "lowest_empty": -5.24}}, "dipole_e_Å": 0.0}, {"state": "the arriving gas", "is": "a molecule of SnC₁₀H₁₄O₄", "lengths_Å": {"Sn137–O152": 2.26, "Sn137–O158": 2.15}, "stiff_vibrations_per_cm": [1401, 1563], "bonded_neighbours_Å": {"Sn137": "O144 2.15, O158 2.15, O138 2.26, O152 2.26", "O152": "C153 1.26, Sn137 2.26", "O158": "C156 1.28, Sn137 2.15"}, "bader_charges_e": {"Sn137": 1.45, "O152": -1.24, "O158": -1.25}, "homo_lumo_gap_eV": {"r²SCAN+rVV10": 3.75, "HSE06-D3(BJ)": 4.62}}, {"state": "the surface after the step", "is": "a minimum", "lengths_Å": {"O152–Ga125": 1.87}, "stiff_vibrations_per_cm": [1364, 1517], "bonded_neighbours_Å": {"Ga118": "O158 1.83, O116 1.85, O90 1.89, O106 1.97, F122 2.04", "Ga125": "O152 1.87, O116 1.91, O102 1.92, F131 1.99, F109 2.01, F129 2.17", "O152": "C153 1.28, Ga125 1.87", "O158": "C156 1.30, Ga118 1.83"}, "bader_charges_e": {"Ga118": 2.04, "Ga125": 2.12, "O152": -1.25, "O158": -1.23}, "gap_eV": {"r²SCAN+rVV10": 2.2, "HSE06-D3(BJ)": 3.06}, "band_edges_from_the_vacuum_eV": {"r²SCAN+rVV10": {"highest_filled": -6.76, "lowest_empty": -4.56}, "HSE06-D3(BJ)": {"highest_filled": -7.27, "lowest_empty": -4.21}}, "dipole_e_Å": 0.73, "other_bonds_since_the_reactants": "Ga118–O158 formed"}, {"state": "the leaving gas", "is": "a molecule of SnC₅H₇O₂F", "lengths_Å": {"Sn137–F134": 1.96}, "bonded_neighbours_Å": {"F134": "Sn137 1.96", "Sn137": "F134 1.96, O138 2.13, O144 2.13"}, "bader_charges_e": {"F134": -0.76, "Sn137": 1.44}, "homo_lumo_gap_eV": {"r²SCAN+rVV10": 3.84, "HSE06-D3(BJ)": 4.66}}]}, "structures": {"about": "Positions in Å of the reacting groups and the atoms that hold them, with the vacuum along +z. The minima and saddles are r²SCAN+rVV10's. The slab is periodic in its plane, so two bonded atoms may be printed a cell apart.", "the surface before the step": "O90 4.23 4.11 13.37; O102 4.33 -0.01 13.62; O106 1.62 3.91 13.53; F109 5.69 2.14 14.81; O116 2.88 2.11 14.84; Ga118 3.15 3.96 14.89; F122 2.78 5.91 14.88; Ga125 4.26 0.91 15.23; F129 5.79 0.00 16.08; F131 2.89 0.00 16.27; F134 3.91 4.09 16.45", "the surface after the step": "O90 4.18 4.12 13.46; O102 4.35 0.05 13.75; O106 1.58 3.94 13.50; F109 5.77 2.15 14.74; O116 2.82 2.11 14.78; Ga118 2.97 3.95 14.90; F122 2.85 5.98 14.86; Ga125 4.25 1.01 15.40; F129 5.98 -0.08 16.12; F131 2.80 -0.01 16.28; O152 4.38 2.05 16.95; C153 5.22 2.84 17.51; C154 6.59 2.35 17.85; C155 4.83 4.13 17.89; C156 3.59 4.72 17.59; C157 3.11 5.92 18.33; O158 2.78 4.27 16.69; H159 6.51 1.43 18.44; H160 7.18 3.09 18.37; H161 7.10 2.07 16.93; H162 5.48 4.68 18.55; H163 3.70 6.12 19.22; H164 2.06 5.78 18.57; H165 3.19 6.78 17.66"}, "notes_on_the_results": {"doubts": ["Off the path, the search met a minimum at -3.00 eV in r²SCAN+rVV10, in which bonds have already changed (Sn137–O152 and Sn137–O158 parted). So there may be an easier way, and no value counts from it."]}, "run_times": ["search for a molecule's low forms with the learned potential OrbMol-v2, 2 runs (16 to 29 atoms): 108 to 932 s each on 8 vCPUs (AMD EPYC).", "search for the step's paths with the learned potential PET-MAD and D3(BJ), 2 runs (165 atoms): 12,044 to 17,448 s each on 16 vCPUs (AMD EPYC).", "r²SCAN+rVV10 relaxation, with the learned potential PET-MAD choosing the steps, 11 runs (136 to 165 atoms): 47 to 425 s each on 16 vCPUs (AMD EPYC, Intel Xeon).", "r²SCAN+rVV10 single point, with a search for lower electronic states, 11 runs (136 to 165 atoms): 73 to 165 s each on 16 vCPUs (AMD EPYC).", "r²SCAN+rVV10 relaxation of a molecule in the DFT code, with the learned potential PET-MAD choosing the steps, 2 runs (29 atoms): 73 to 370 s each on 16 vCPUs (AMD EPYC).", "r²SCAN+rVV10 single point of a molecule in the DFT code, with a search for lower electronic states, 2 runs (29 atoms): 47 s each on 16 vCPUs (AMD EPYC).", "r²SCAN+rVV10 search for saddles and their ends in the DFT code, with the learned potential PET-MAD choosing the steps, 2 runs (165 atoms): 19,079 to 19,717 s each on 16 vCPUs (AMD EPYC, Intel Xeon).", "search for the lowest product with the learned potential PET-MAD and D3(BJ) (165 atoms): 856 s on 16 vCPUs (AMD EPYC).", "r²SCAN+rVV10 relaxation of a molecule in the DFT code, with the learned potential PET-MAD choosing the steps, 2 runs (16 atoms): 56 to 62 s each on 8 vCPUs (AMD EPYC).", "r²SCAN+rVV10 single point of a molecule in the DFT code, with a search for lower electronic states, 3 runs (16 atoms): 53 to 65 s each on 8 vCPUs (AMD EPYC).", "rev-vdW-DF2 single point of a molecule in the DFT code, with a search for lower electronic states, 2 runs (29 atoms): 32 to 41 s each on 16 vCPUs (AMD EPYC).", "RPBE single point of a molecule in the DFT code, with a search for lower electronic states, 2 runs (29 atoms): 17 to 22 s each on 16 vCPUs (AMD EPYC, Intel Xeon).", "HSE06-D3(BJ) single point of a molecule in the DFT code, with a search for lower electronic states, 4 runs (16 to 29 atoms): 10 to 19 s each on one H200.", "ωB97M-V single point of a molecule in the DFT code, with a search for lower electronic states, 2 runs (16 to 29 atoms): 19 to 26 s each on one H100.", "rev-vdW-DF2 single point of a molecule in the DFT code, with a search for lower electronic states, 2 runs (16 atoms): 34 to 44 s each on 8 vCPUs (AMD EPYC).", "RPBE single point of a molecule in the DFT code, with a search for lower electronic states, 2 runs (16 atoms): 20 to 27 s each on 8 vCPUs (AMD EPYC).", "rev-vdW-DF2 single point, with a search for lower electronic states, 3 runs (136 to 149 atoms): 44 to 106 s each on 16 vCPUs (AMD EPYC, Intel Xeon).", "RPBE single point, with a search for lower electronic states, 3 runs (136 to 149 atoms): 32 to 84 s each on 16 vCPUs (AMD EPYC).", "HSE06-D3(BJ) single point, with a search for lower electronic states, 2 runs (136 to 149 atoms): 14 to 18 s each on one H200.", "ωB97M-V single point, with a search for lower electronic states, 3 runs (136 to 149 atoms): 40 to 46 s each on one H200.", "HSE06-D3(BJ) single point, with a search for lower electronic states (149 atoms): 18 s on one H100.", "r²SCAN+rVV10 force constants by finite differences in the DFT code, 3 runs (29 to 149 atoms): 400 to 1,268 s each on 16 vCPUs (AMD EPYC).", "r²SCAN+rVV10 force constants by finite differences in the DFT code (16 atoms): 155 s on 8 vCPUs (AMD EPYC).", "search for low forms with the learned potential PET-MAD and D3(BJ) (149 atoms): 1,573 s on 16 vCPUs (AMD EPYC).", "r²SCAN+rVV10 relaxation of a molecule in the DFT code, with the learned potential OrbMol-v2 choosing the steps, 2 runs (16 to 29 atoms): 28 to 823 s each on 16 vCPUs (AMD EPYC).", "ωB97M-V single point of a molecule in the DFT code, with a search for lower electronic states, 2 runs (16 to 29 atoms): 23 to 29 s each on one H200."]}